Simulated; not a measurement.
{"material": "amorphous SiO₂/largely crystalline HfO₂ with an oxide layer of 75% Pb and 25% Cs", "family": "dipole layers between amorphous silica and largely crystalline hafnia", "design": {"dopant": "Cs", "codopant": "Pb", "share": 75}, "added_cations_1e14_per_cm2": {"Cs": 1.81, "Pb": 5.44}, "method": "Learned potentials made this structure. NEP89 quenched the two films, and PET-MAD relaxed them, and then, with every mass set to 25 u, melted the middle of the stack at 5000 K, held it at 3200 K for 4.5 ps, cooled it to 1400 K in 9 ps and then to 100 K, and relaxed it. r²SCAN at 500 eV (PAW, Γ point, dipole correction) then relaxed it for up to 12 steps, towards 0.12 eV/Å. Atoms tagged 0 stayed where the potentials put them, and those tagged 2 moved as one body. The undoped stacks' and crystalline oxides' values were calculated beforehand in the DFT code, with the same PAW files. A threshold shift is the vacuum step of a blank, which is the same stack with a layer of HfO₂, less this stack's.", "check_against_measurements": "This method missed its check: for six elements, differences between mean shifts were 0.32 V off, where 0.25 was allowed and predicting no change gives 0.44. That supports a large change's direction, and not its size. The other quantities are unchecked. No measured shift was compared for Cs. No measured shift was compared for Pb.", "limits": "There is no silicon channel, gate metal or fixed charge, and the layer was put at the interface by hand. The potentials have no explicit long-range electrostatics. PET-MAD's energies favour large dipoles more than r²SCAN's do, so it probably exaggerates differences between layers. The slab's free faces can set its gap. The melt's height is fixed by an assumed volume for each oxide, which the added thickness mostly repeats.", "note": "This is one small glass. Its step scatters from glass to glass by 0.6 to 1.2 V, depending on the layer, so only the mean of many is a prediction. A state's shares are as the DFT code divides it among the atoms, and another division would give other shares.", "zero_of_the_shifts": "The blank only adds HfO₂ to HfO₂, which should shift nothing, yet its vacuum step lies 0.26 ± 0.05 V from that of the stack with no layer, for an unknown cause. So the zero of these shifts is unsure by about that much, and those from the blank were mostly more negative than the measured ones.", "threshold_shift_of_all_cells_V": {"mean": -1.32, "standard_error": 0.08, "cells": 127, "mean_from_the_stack_with_no_layer": -1.052}, "r2SCAN": {"vacuum_step_hafnia_less_silica_eV": -1.726, "slab_gap_eV": 2.79, "highest_filled_state_shares": {"Si": 0.06, "O": 0.87, "Hf": 0.0, "Pb": 0.0, "Cs": 0.08}, "lowest_empty_state_shares": {"Si": 0.01, "O": 0.34, "Hf": 0.03, "Pb": 0.62, "Cs": 0.01}, "threshold_shift_V": 0.247, "largest_force_left_eV_per_angstrom": 0.081, "dopants": {"Cs": {"effective_coordination_number": 6.95, "oxygen_bond_angstrom": 3.157, "share_of_its_oxygens_on_Si": 1.0, "share_of_its_oxygens_on_Hf": 0.0}, "Pb": {"effective_coordination_number": 3.41, "oxygen_bond_angstrom": 2.376, "share_of_its_oxygens_on_Si": 0.47, "share_of_its_oxygens_on_Hf": 0.63}}, "Si_O_Si_bridges": 43, "oxygens_on_one_Si": 11, "O_O_bonds": 0}, "structure_from_the_learned_potentials": {"cell_angstrom": [10.5, 10.5, 30.0], "elements": "Si O Si O O O O O O Si O O Si O O O Si O O O Si O O O Si O O O O O Si O Si Si Si Si Si Si O O O O O Si Si O O O Si O O Si O Si Si O O Si O Si O O O O Si O O O O O Si O O Hf O O O O O O O O Hf Hf O Hf O O Hf O O O O O O O O O Hf Hf Hf Hf Hf Hf Hf O Hf O O O O O Hf Hf Hf Hf O O O Hf O O O Hf O O O Hf O O O O O Hf Hf O O O O Hf O Hf O O Pb Pb Pb O O Pb Cs O O O Pb O O Cs Pb", "tags": "001010011000010001111111000001010000111000110110110101100110010001101110211221221112112121212112221212111221111211212211222211222212122112121221111111111111111", "positions_angstrom": [[4.132, 8.754, 5.932], [2.688, 8.373, 5.23], [2.166, 9.728, 11.804], [7.721, 10.191, 6.294], [5.194, 0.475, 16.399], [3.812, 10.216, 6.54], [1.936, 1.716, 6.051], [4.692, 10.085, 9.657], [6.266, 2.923, 10.776], [5.612, 3.394, 6.644], [0.353, 2.418, 8.14], [10.269, 0.332, 6.647], [8.254, 7.881, 8.468], [9.287, 2.803, 10.281], [8.756, 3.938, 7.903], [3.432, 5.638, 8.35], [9.342, 2.672, 8.734], [3.991, 8.79, 17.063], [2.229, 5.904, 12.476], [4.283, 4.18, 10.438], [4.499, 8.758, 10.612], [6.45, 5.548, 9.87], [1.464, 2.884, 13.923], [1.392, 6.452, 10.033], [0.407, 1.832, 6.602], [3.043, 1.366, 8.32], [9.001, 9.326, 8.45], [4.945, 4.82, 6.221], [0.233, 7.231, 5.552], [1.255, 8.408, 11.847], [9.237, 6.753, 5.99], [3.576, 7.778, 9.768], [8.638, 3.799, 6.276], [2.546, 6.866, 8.975], [3.883, 5.871, 6.796], [1.753, 7.31, 6.078], [1.19, 6.778, 11.659], [4.734, 2.93, 11.439], [3.738, 9.26, 11.962], [9.83, 2.774, 5.775], [2.514, 5.866, 5.9], [5.71, 3.415, 8.248], [3.357, 1.275, 14.598], [1.766, 1.306, 14.183], [7.04, 8.724, 6.074], [3.862, 1.669, 10.915], [0.81, 0.6, 15.283], [8.46, 1.379, 8.256], [5.76, 4.098, 9.711], [9.036, 8.451, 13.299], [4.424, 7.41, 6.82], [8.927, 6.898, 12.985], [5.634, 8.903, 5.27], [6.926, 6.787, 10.804], [4.152, 10.331, 17.658], [9.16, 6.843, 7.613], [8.917, 5.226, 5.563], [3.442, 0.654, 9.727], [8.138, 7.474, 9.99], [3.354, 1.25, 6.752], [6.888, 8.104, 7.596], [10.165, 6.344, 12.059], [7.098, 3.296, 5.979], [4.581, 2.198, 6.24], [8.854, 0.055, 7.406], [1.67, 0.356, 12.832], [4.684, 3.224, 12.975], [1.863, 7.658, 7.697], [7.512, 6.391, 12.242], [5.849, 7.984, 10.988], [4.129, 1.613, 15.96], [8.114, 7.74, 5.328], [9.156, 1.454, 24.715], [6.779, 1.544, 19.479], [7.993, 4.9, 21.157], [6.347, 1.451, 24.766], [9.157, 4.956, 24.713], [7.872, 8.405, 21.11], [1.417, 3.203, 22.954], [3.912, 8.452, 24.716], [5.318, 0.126, 18.841], [2.95, 4.899, 21.067], [1.386, 8.899, 19.518], [10.451, 10.201, 24.342], [8.307, 6.45, 18.759], [3.972, 3.019, 20.582], [3.907, 1.459, 24.711], [3.04, 3.691, 18.814], [7.784, 1.453, 23.242], [5.475, 1.41, 21.006], [3.948, 6.702, 22.757], [8.837, 3.836, 15.955], [9.163, 8.454, 24.716], [8.26, 1.526, 21.057], [6.588, 5.035, 16.938], [3.904, 4.956, 24.717], [6.346, 4.952, 24.767], [3.942, 3.21, 22.756], [2.482, 7.48, 16.849], [5.201, 6.703, 24.342], [3.81, 6.803, 20.56], [2.536, 4.954, 23.24], [4.711, 4.52, 17.694], [8.96, 6.679, 20.638], [1.376, 4.814, 19.196], [6.667, 3.203, 22.953], [10.454, 6.703, 24.338], [0.292, 0.106, 19.668], [7.928, 10.412, 19.046], [8.24, 3.124, 18.959], [10.272, 8.227, 20.472], [9.193, 3.202, 22.759], [8.455, 4.686, 17.717], [9.363, 3.397, 20.691], [7.784, 4.953, 23.242], [4.243, 10.218, 20.67], [9.196, 10.201, 22.758], [1.097, 4.954, 24.764], [4.59, 3.14, 16.138], [9.094, 10.03, 20.572], [1.097, 1.452, 24.77], [6.353, 8.454, 24.768], [6.67, 10.202, 22.95], [5.196, 3.203, 24.34], [5.47, 3.114, 19.111], [4.999, 5.997, 19.186], [6.672, 6.704, 22.956], [5.204, 10.201, 24.34], [1.42, 10.203, 22.954], [3.947, 10.2, 22.759], [10.463, 5.271, 20.588], [9.197, 6.704, 22.756], [1.399, 7.451, 15.243], [2.539, 8.454, 23.242], [2.533, 1.454, 23.243], [0.078, 5.017, 17.681], [2.692, 8.55, 21.145], [1.423, 6.705, 22.948], [3.1, 1.126, 17.22], [10.447, 3.202, 24.342], [2.25, 6.846, 19.142], [7.789, 8.453, 23.243], [1.104, 8.452, 24.765], [2.89, 1.441, 21.055], [3.232, 4.564, 14.01], [6.39, 7.968, 18.571], [7.117, 4.463, 14.678], [2.114, 10.402, 10.297], [5.128, 8.383, 20.455], [10.178, 8.98, 15.313], [8.099, 0.387, 11.351], [3.328, 5.668, 16.809], [1.038, 8.675, 17.618], [0.528, 3.004, 19.697], [0.242, 4.919, 15.164], [8.854, 5.988, 14.36], [3.052, 10.019, 19.031], [1.31, 3.412, 10.911], [0.795, 1.409, 17.759]]}, "structure_after_r2SCAN": {"cell_angstrom": [10.5, 10.5, 30.0], "elements": "Si O Si O O O O O O Si O O Si O O O Si O O O Si O O O Si O O O O O Si O Si Si Si Si Si Si O O O O O Si Si O O O Si O O Si O Si Si O O Si O Si O O O O Si O O O O O Si O O Hf O O O O O O O O Hf Hf O Hf O O Hf O O O O O O O O O Hf Hf Hf Hf Hf Hf Hf O Hf O O O O O Hf Hf Hf Hf O O O Hf O O O Hf O O O Hf O O O O O Hf Hf O O O O Hf O Hf O O Pb Pb Pb O O Pb Cs O O O Pb O O Cs Pb", "tags": "001010011000010001111111000001010000111000110110110101100110010001101110211221221112112121212112221212111221111211212211222211222212122112121221111111111111111", "positions_angstrom": [[4.132, 8.754, 5.932], [2.688, 8.373, 5.23], [2.151, 9.68, 11.792], [7.721, 10.191, 6.294], [4.859, 0.206, 16.648], [3.812, 10.216, 6.54], [1.936, 1.716, 6.051], [4.694, 10.09, 9.675], [6.22, 2.921, 10.818], [5.612, 3.394, 6.644], [0.353, 2.418, 8.14], [10.269, 0.332, 6.647], [8.254, 7.881, 8.468], [9.273, 2.795, 10.281], [8.756, 3.938, 7.903], [3.432, 5.638, 8.35], [9.342, 2.672, 8.734], [3.685, 8.52, 17.345], [2.23, 5.838, 12.51], [4.252, 4.179, 10.432], [4.503, 8.75, 10.61], [6.441, 5.529, 9.87], [1.3, 2.75, 13.984], [1.414, 6.424, 10.051], [0.407, 1.832, 6.602], [3.043, 1.366, 8.32], [9.001, 9.326, 8.45], [4.945, 4.82, 6.221], [0.233, 7.231, 5.552], [1.259, 8.346, 11.87], [9.237, 6.753, 5.99], [3.578, 7.788, 9.753], [8.638, 3.799, 6.276], [2.546, 6.866, 8.975], [3.883, 5.871, 6.796], [1.753, 7.31, 6.078], [1.195, 6.714, 11.681], [4.675, 2.935, 11.45], [3.727, 9.23, 11.964], [9.83, 2.774, 5.775], [2.514, 5.866, 5.9], [5.71, 3.415, 8.248], [3.121, 1.083, 14.788], [1.576, 1.158, 14.22], [7.04, 8.724, 6.074], [3.818, 1.667, 10.915], [0.541, 0.406, 15.202], [8.46, 1.379, 8.256], [5.738, 4.081, 9.722], [9.043, 8.3, 13.403], [4.424, 7.41, 6.82], [8.924, 6.759, 13.014], [5.634, 8.903, 5.27], [6.927, 6.767, 10.797], [3.822, 10.078, 17.909], [9.16, 6.843, 7.613], [8.917, 5.226, 5.563], [3.429, 0.643, 9.728], [8.137, 7.469, 9.992], [3.354, 1.25, 6.752], [6.888, 8.104, 7.596], [10.166, 6.268, 12.067], [7.098, 3.296, 5.979], [4.581, 2.198, 6.24], [8.854, 0.055, 7.406], [1.629, 0.31, 12.801], [4.542, 3.215, 12.991], [1.863, 7.658, 7.697], [7.507, 6.352, 12.233], [5.845, 7.962, 10.995], [3.806, 1.353, 16.204], [8.114, 7.74, 5.328], [8.869, 1.164, 24.996], [6.457, 1.274, 19.753], [7.686, 4.607, 21.433], [6.06, 1.162, 25.046], [8.87, 4.667, 24.993], [7.566, 8.108, 21.396], [1.13, 2.913, 23.234], [3.625, 8.163, 24.997], [4.977, -0.119, 19.098], [2.659, 4.612, 21.357], [1.075, 8.595, 19.783], [10.164, 9.911, 24.622], [7.995, 6.168, 19.036], [3.658, 2.741, 20.857], [3.62, 1.169, 24.992], [2.721, 3.396, 19.099], [7.497, 1.164, 23.523], [5.173, 1.117, 21.284], [3.661, 6.412, 23.037], [8.503, 3.778, 16.11], [8.876, 8.165, 24.996], [7.957, 1.248, 21.327], [6.252, 4.819, 17.216], [3.617, 4.667, 24.997], [6.059, 4.662, 25.047], [3.655, 2.92, 23.037], [2.174, 7.22, 17.076], [4.914, 6.413, 24.622], [3.496, 6.517, 20.84], [2.249, 4.665, 23.521], [4.382, 4.241, 17.957], [8.651, 6.392, 20.911], [1.064, 4.552, 19.427], [6.38, 2.914, 23.233], [10.167, 6.414, 24.618], [-0.034, -0.188, 19.946], [7.591, 10.126, 19.336], [7.937, 2.853, 19.197], [9.953, 7.936, 20.727], [8.906, 2.912, 23.039], [8.116, 4.438, 17.96], [9.047, 3.115, 20.952], [7.497, 4.664, 23.522], [3.922, 9.943, 20.931], [8.909, 9.912, 23.038], [0.81, 4.664, 25.044], [4.266, 2.872, 16.429], [8.764, 9.737, 20.847], [0.81, 1.162, 25.05], [6.066, 8.165, 25.048], [6.383, 9.913, 23.23], [4.909, 2.914, 24.62], [5.161, 2.859, 19.4], [4.671, 5.727, 19.46], [6.385, 6.415, 23.236], [4.917, 9.912, 24.621], [1.133, 9.914, 23.234], [3.66, 9.91, 23.04], [10.15, 4.969, 20.833], [8.91, 6.415, 23.036], [1.176, 7.214, 15.431], [2.252, 8.165, 23.523], [2.246, 1.164, 23.523], [-0.247, 4.738, 17.943], [2.384, 8.281, 21.419], [1.136, 6.415, 23.228], [2.752, 0.838, 17.431], [10.16, 2.912, 24.623], [1.929, 6.558, 19.456], [7.502, 8.164, 23.524], [0.817, 8.162, 25.046], [2.58, 1.161, 21.337], [3.04, 4.442, 14.097], [6.036, 7.686, 18.806], [6.883, 4.534, 14.829], [2.108, 10.356, 10.282], [4.809, 8.113, 20.708], [9.998, 8.849, 15.411], [8.253, 0.323, 11.356], [2.939, 5.374, 17.151], [0.729, 8.35, 17.886], [0.214, 2.705, 19.928], [0.031, 4.677, 15.399], [8.795, 5.792, 14.346], [2.712, 9.77, 19.29], [1.282, 3.365, 10.957], [0.462, 1.151, 18.138]]}, "run_times": ["melt and quench of 2 cells with the learned potential PET-MAD, 64 runs (159 atoms): 3,173 to 6,071 s each on 4 vCPUs (AMD EPYC).", "r²SCAN relaxation, 127 runs (159 atoms): 117 to 1,198 s each on 16 vCPUs (AMD EPYC, Intel Xeon).", "HSE06 single point, 4 runs (159 atoms): 474 to 796 s each on 16 vCPUs (AMD EPYC, Intel Xeon)."]}